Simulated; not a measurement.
{"formula": "Y3CuGeSe7", "space_group": "P6_3", "property": "point defect", "of": {"defect": "Cr on Cu's site"}, "method": {"name": "DD-RSH-CAM supercell at one k-point, with the atoms held where r²SCAN left them after a search in PBEsol, and corrected for its size", "program": "VASP 6.6.1, with our DFT code for the band gap and the permittivities, and pydefect 0.10.1 for the correction", "known_error": "Only four levels of V to Ni in semiconductors were checked, which were 0.5 eV from measured ones on average and up to 1.2."}, "notes": ["Charges from +3 to −3 were calculated, in a supercell of 48 atoms whose images lie 10.3 Å apart. There, at one mean-value k-point, away from Γ, VASP relaxed 42 defect structures with PBEsol, and then, with r²SCAN, the best at each charge that the defect held. A relaxation stops, often at its first step in the second functional, once it is predicted to gain under 4 meV more in the first or 8 meV in the second, and that gain is counted. One that runs out of steps may have up to 50 meV left. The size correction (after Kumagai and Oba) uses a static permittivity of 16.2 to 16.9 by axis.", "The remaining notes are on the crystal's structure and ground state.", "r²SCAN puts Cu's and Ag's filled d levels too high, so such a compound's gap is typically 0.6 to 1.1 eV too narrow, and can close."], "caution": "Some of these results are doubtful; see the notes after them.", "structure": {"cell": {"a": 10.267, "c": 6.18}, "sites": [["Y", "6c", 0.1406, 0.3573, 0], ["Cu", "2a", 0, 0, 0.4282], ["Ge", "2b", "1/3", "2/3", 0.5832], ["Se", "2b", "1/3", "2/3", 0.2038], ["Se", "6c", 0.0938, 0.5724, 0.7456], ["Se", "6c", 0.1064, 0.2615, 0.4491]], "relaxed_in": "r²SCAN", "starting_structure": "a calculated one from the Materials Project"}, "values": {"stable_charges": null, "transition_levels": null}, "ground_state": {"method": "r²SCAN", "program": "our DFT code", "energy_above_hull_meV_per_atom": 9, "magnetic_order": "none"}, "notes_on_the_results": {"notes": ["VASP then ran DD-RSH-CAM on seven of the defect's structures and on the perfect cell, with the atoms held. Those are the states that were stable in r²SCAN or might become so, with any other spin that lay lowest in PBEsol but that neither of the two could hold, and the hybrid hasn't tested any other charge. The valence-band top is the perfect cell's highest level, moved by r²SCAN's step from its k-point to the true top, and the gap of 2.3 eV is DD-RSH-CAM's by our DFT code. DD-RSH-CAM's share of exact exchange falls from 100% at short range to 12% at long range, which is the inverse of the crystal's electronic permittivity, and is half way between at 0.4 Å. In our tests DD-RSH-CAM gives Cu₂O its measured gap, but makes those of CuCl, CuBr and CuI 0.5 to 0.8 eV too wide.", "Its levels in DD-RSH-CAM aren't settled, since at a charge of −1 a carrier has a wide orbital, which in so small a cell gains up to 0.2 eV too much by exchange with itself.", "Counting from the valence-band top, the study from r²SCAN's energies, in HSE06's gap of 2.1 eV, has (+2/+1) at 1.09 eV; (+1/0) not settled. That puts (+2/+1) 0.97 eV below HSE06's conduction-band bottom.", "These further numbers aren't settled. By DD-RSH-CAM's own states, at +3, +2, +1, 0, −1, −2 and −3, (+2/+1) lies 0.80 eV above the valence-band top, (+1/−1) lies 0.21 eV below the conduction-band bottom and (−1/−3) lies 0.12 eV below the conduction-band bottom. The energy of so spread an electron depends on the cell. At its one k-point, the perfect crystal's lowest empty level lies 0.23 eV above the conduction-band bottom, and the electron gains up to 0.21 eV by exchange with itself."]}, "run_times": {"this_property": ["Our DFT code, r²SCAN DFPT permittivity and Born charges with their ground state (24 atoms, 45 k-points, further k-points of its own for the field's response): 85 s on 16 vCPUs (AMD EPYC).", "Our DFT code, RPA@r²SCAN dielectric matrix at one q-point with its ground state (24 atoms, 2 k-points, 2,353 empty bands, 100 eV screening cutoff): 2.2 min on 16 vCPUs (AMD EPYC).", "Our DFT code, DD-RSH-CAM single point (24 atoms, 45 k-points): 4.0 min on 32 vCPUs (AMD EPYC).", "Our DFT code, DD-RSH-CAM's screened stand-in single point with band energies (24 atoms, 45 k-points, bands at 2 k-points): 5.5 min on 32 vCPUs (AMD EPYC).", "Our DFT code, r²SCAN single point (24 atoms, 36 k-points): 33 s on 4 vCPUs (AMD EPYC).", "Our DFT code, HSE06 single point with band energies (24 atoms, 45 k-points, bands at 2 k-points): 3.8 min on 32 vCPUs (AMD EPYC).", "Our DFT code, r²SCAN single point with band energies (24 atoms, 45 k-points, bands at 4 k-points): 33 s on 4 vCPUs (AMD EPYC).", "Our DFT code, r²SCAN DFPT Γ-point phonons, permittivity and Born charges with their ground state (24 atoms, 45 k-points, further k-points of its own for the field's response): 3.3 min on 16 vCPUs (AMD EPYC).", "pydefect, finite-size charge corrections, 49 runs: 2 to 3 s each on 4 vCPUs, summing to 1.7 min.", "Its runs, timed or not, include those on the perfect crystal, and the semilocal search for the defect's structures."]}}